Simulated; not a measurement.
{"formula": "C16H24N6O8", "space_group": "P-1", "property": "relaxed structure and formation energy", "method": {"name": "r²SCAN+rVV10", "program": "dft", "known_error": "On molecular and organic crystals with hydrogen in our tests, none with a Hubbard U, it put 14 formation energies 0.1 eV per atom below their measured enthalpies, and made volumes 5% too small, on average. Its competing phases and elements may have used any of our builds. Put on one zero, their energies agreed within 0.13 meV per atom in nine of ten, but about one magnetic run in fifty ended in another state."}, "notes": ["The hull is built from a list of measured and predicted phases of these elements, in the same method. Most of those were relaxed by a learned potential and then loosely by DFT, which in a few left the potential's cell as it was.", "The formation energy leaves out zero-point energy, which matters with so much hydrogen, and in our tests those of compounds rich in N–H bonds lay 0.06 to 0.19 eV per atom below their measured enthalpies.", "The cohesive energy is relative to free atoms, and not to free molecules.", "An organic compound can lie far above the hull and still keep, since its bonds change only over high barriers.", "The groups are judged by their atoms' distances, and leave out bonds to metals.", "A label such as C1 counts that element's sites, in the structure's order.", "The formation energy is relative to graphite, H₂ molecules, O₂ molecules and N₂ molecules.", "Our list of phases has no other structure of this formula, so none was compared.", "In a crystal of molecules, the gap in r²SCAN+rVV10 was typically 35 to 45% narrower than by G₀W₀ in our tests."], "structure": {"cell": {"a": 4.465, "b": 9.26, "c": 11.164, "alpha": 78.4, "beta": 84.73, "gamma": 87.23}, "sites": [["C", "2i", 0.052, 0.0938, 0.2569], ["C", "2i", 0.0872, 0.0209, 0.0491], ["C", "2i", 0.1196, 0.9438, 0.8435], ["C", "2i", 0.2458, 0.5228, 0.1227], ["C", "2i", 0.3021, 0.2582, 0.5573], ["C", "2i", 0.3938, 0.352, 0.64], ["C", "2i", 0.4044, 0.6765, 0.2711], ["C", "2i", 0.4169, 0.549, 0.2211], ["H", "2i", 0.0491, 0.3845, 0.9864], ["H", "2i", 0.0459, 0.8183, 0.5835], ["H", "2i", 0.12, 0.5469, 0.5858], ["H", "2i", 0.1981, 0.1862, 0.22], ["H", "2i", 0.1886, 0.0005, 0.301], ["H", "2i", 0.224, 0.1165, 0.0086], ["H", "2i", 0.2454, 0.9303, 0.0812], ["H", "2i", 0.2629, 0.0376, 0.8047], ["H", "2i", 0.2695, 0.8499, 0.8774], ["H", "2i", 0.2861, 0.9496, 0.5996], ["H", "2i", 0.2648, 0.7742, 0.2476], ["H", "2i", 0.2989, 0.7751, 0.6828], ["O", "2i", 0.0766, 0.6376, 0.0787], ["O", "2i", 0.105, 0.3113, 0.485], ["O", "2i", 0.2595, 0.4055, 0.0857], ["O", "2i", 0.4263, 0.1328, 0.5662], ["N", "2i", 0.16, 0.8614, 0.6455], ["N", "2i", 0.2769, 0.4897, 0.6413], ["N", "2i", 0.3873, 0.5526, 0.724]], "relaxed_in": "r²SCAN+rVV10", "before_relaxation": {"source": "a measured one from the Crystallography Open Database", "space_group": "P-1", "cell": {"a": 4.554, "b": 9.384, "c": 11.14, "alpha": 79.34, "beta": 85.34, "gamma": 85.9}, "sites": [["C", "2i", 0.0406, 0.0964, 0.2576], ["C", "2i", 0.0829, 0.021, 0.0501], ["C", "2i", 0.125, 0.9428, 0.8437], ["C", "2i", 0.2455, 0.5231, 0.1244], ["C", "2i", 0.293, 0.2559, 0.5586], ["C", "2i", 0.3885, 0.35, 0.6405], ["C", "2i", 0.4101, 0.6782, 0.2711], ["C", "2i", 0.4182, 0.5503, 0.2228], ["H", "2i", 0.0253, 0.3841, 0.9725], ["H", "2i", 0.0684, 0.8266, 0.5891], ["H", "2i", 0.1407, 0.5306, 0.5912], ["H", "2i", 0.1679, 0.1775, 0.2233], ["H", "2i", 0.1689, 0.0119, 0.2929], ["H", "2i", 0.1981, 0.1064, 0.015], ["H", "2i", 0.2235, 0.9398, 0.0813], ["H", "2i", 0.243, 0.0275, 0.8098], ["H", "2i", 0.263, 0.8603, 0.8747], ["H", "2i", 0.2696, 0.9383, 0.6058], ["H", "2i", 0.292, 0.7651, 0.2481], ["H", "2i", 0.3003, 0.7888, 0.678], ["O", "2i", 0.0763, 0.6368, 0.0808], ["O", "2i", 0.0989, 0.3096, 0.4862], ["O", "2i", 0.2594, 0.4066, 0.0881], ["O", "2i", 0.4125, 0.1308, 0.5686], ["N", "2i", 0.1699, 0.8601, 0.6443], ["N", "2i", 0.2753, 0.4877, 0.6402], ["N", "2i", 0.3895, 0.5519, 0.7224]]}}, "values": {"formation_energy_eV_per_atom": -0.425, "energy_above_hull_meV_per_atom": 155, "cohesive_energy_eV_per_atom": 4.7, "band_gap_eV": 3.84, "gap_is_direct": true, "least_direct_gap_eV": 3.84, "density_g_per_cm3": 1.58, "volume_Å3_per_atom": 8.33, "magnetic_order": "none", "covalent_groups_of_non_metals_per_formula_unit": {"C6H18N2": 1, "C5H3N2O4": 2}, "dimensions_of_bonding": 0, "is_polar": false, "nearest_neighbours_Å": {"H–O": 1.02, "H–N": 1.03, "C–H": 1.07, "C–O": 1.23, "N–N": 1.33, "C–N": 1.35}, "neighbours": {"C1": "2 H at 1.09 Å (109° apart), 1 N at 1.49 Å and 1 C at 1.52 Å (N–C–C 110°)", "C2 and C3": "2 H at 1.10 Å (106 to 107° apart) and 2 C at 1.52 Å (C–C–C 112 to 113°)", "C4 and C5": "2 O at 1.23 to 1.31 Å (124 to 126° apart) and 1 C at 1.46 to 1.48 Å", "C6 and C8": "1 N at 1.35 to 1.36 Å and 2 C at 1.38 to 1.48 Å", "C7": "1 H at 1.07 Å and 2 C at 1.38 and 1.40 Å (C–C–C 105°)", "H1": "1 O at 1.02 Å, facing 1 O at 1.56 Å (O–H···O 175°)", "H2 and H3": "1 N at 1.03 to 1.05 Å, facing 1 O at 1.72 to 1.74 Å (N–H···O 159 to 161°)", "H4, H5, H6, H7, H8, H9 and H11": "1 C at 1.07 to 1.10 Å", "H10": "1 N at 1.03 Å, facing 1 O at 1.79 Å (N–H···O 158°)", "H12": "1 N at 1.03 Å, facing 1 N at 2.05 Å (N–H···N 149°)", "O1": "1 H at 1.02 Å and 1 C at 1.31 Å", "O2, O3 and O4": "1 C at 1.23 to 1.26 Å", "N1": "3 H (2 at 1.03 and 1 at 1.05 Å) and 1 C at 1.49 Å", "N2": "1 H at 1.03 Å, 1 N at 1.33 Å and 1 C at 1.36 Å (N–N–C 113°)", "N3": "1 N at 1.33 Å and 1 C at 1.35 Å (N–N–C 105°)"}, "lowest_mixture_of_other_formulas": [{"formula": "(NH4)2CO3·H2O", "space_group": "Pnma", "share_of_atoms": 0.315, "formation_energy_eV_per_atom": -0.855, "structure_is_from": "OQMD"}, {"formula": "NH4CH2O2N", "space_group": "Ibam", "share_of_atoms": 0.306, "formation_energy_eV_per_atom": -0.731, "structure_is_from": "the Materials Project"}, {"formula": "C", "share_of_atoms": 0.25}, {"formula": "NH3·H2O", "space_group": "Pbca", "share_of_atoms": 0.13, "formation_energy_eV_per_atom": -0.675}], "energy_above_that_mixture_meV_per_atom": 155}, "measured": ["Measured at 100 K: a = 4.554 Å, b = 9.384 Å, c = 11.140 Å, α = 79.34°, β = 85.34° and γ = 85.90° (Ugono et al., CrystEngComm, 2011; COD 7206365). The relaxed volume is 3.3% smaller. In the measured cell, the relaxed fractional coordinates put every atom but H within 0.07 Å of its measured place, and every H within 0.20 Å. A measured place of H is often rough, above all where it was found with X-rays, which hardly see H and put it too near the atom that it is bonded to."], "notes_on_the_results": {"notes": ["DFT reaches this structure both by itself and after a learned potential has taken the relaxation's first steps. No distortion of lower symmetry was looked for, except any that an order of spins or orbitals brings, so the crystal may be unstable against one.", "The strongest bonds, judged by their lengths, form separate C₆H₁₈N₂ and C₅H₃O₄N₂ groups, and the shortest contact between those is H–O at 1.56 Å. That joins two of one kind of part, and not parts of different kinds. Between atoms other than H it is O–O at 2.58 Å.", "No moments survive from a start with parallel spins.", "The band gap is direct, at the zone-boundary point k = (0, 0, 0.5). The valence bands are as high at Γ, to within 0.01 eV. Here k is in the reciprocal axes of the conventional cell."]}, "run_times": {"relaxation_and_ground_state": ["The learned potential PET-MAD, first guess at the structure, which DFT may not use (54 atoms): 34 s on 4 vCPUs (AMD EPYC).", "r²SCAN+rVV10 single point, 2 runs (54 atoms, 20 k-points, spin-polarised): 10 s each on 16 vCPUs (AMD EPYC).", "r²SCAN+rVV10 relaxation, 4 runs (54 atoms): from 16 s (16 k-points, 9 steps) to 32 s (20 k-points, 13 steps) on 16 vCPUs (AMD EPYC), summing to 85 s.", "r²SCAN+rVV10 single point with band energies, 2 runs (54 atoms, 24 k-points): 14 s (bands at 51 k-points) and 24 s (bands at 97 k-points) on 16 vCPUs (AMD EPYC).", "Together these used 40 vCPU-minutes."]}}